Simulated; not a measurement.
{"formula": "CeOsP2", "space_group": "R-3m", "property": "Mössbauer parameters", "of": {"nucleus": "189Os"}, "method": {"name": "r²SCAN", "program": "dft", "known_error": "These runs use's own PAW data, which differ from the ground state's."}, "notes": ["The parameters are for atoms at rest. Velocities are for the γ ray of 36.2 keV. The coupling is eQVzz, for the ground level's tabulated quadrupole moment Q of +860 mb (Stone, IAEA, INDC(NDS)-0833, 2021).", "The isomer shift is against a source of ¹⁸⁹Ir, from the density at the nucleus by a straight line that is fitted to the measured shifts of 5 sites. So few sites, none of them in an alloy, make the known error itself unsure, and three of them are complex ions, which we calculated in salts of our own choice. We haven't compared this nucleus's calculated couplings with measured ones.", "Spin–orbit coupling is left out, which can move the gradients at and beside Ce and Os. In our tests it moved some heavy elements' by next to nothing, and Bi's in Bi₂Se₃ by over half.", "The remaining notes are on the crystal's structure and ground state.", "r²SCAN leaves the 4f electron of trivalent Ce at the Fermi level, which can make an insulator a metal. A partly filled 4f shell has several states in r²SCAN, and a calculation can end in one that is up to 0.1 eV per atom above the lowest."], "caution": "The crystal's structure or ground state is in some doubt; see the notes after the results.", "structure": {"cell": {"a": 3.893, "c": 16.022}, "sites": [["Ce", "3a", 0, 0, 0], ["Os", "3b", 0, 0, 0.5], ["P", "6c", 0, 0, 0.2271]], "relaxed_in": "r²SCAN", "starting_structure": "a calculated one from the Alexandria database"}, "values": {"sites": {"Os": {"isomer_shift_mm_per_s": 0.34, "quadrupole_coupling_mm_per_s": 5.7, "Vzz_1e21_V_per_m2": 8.01, "asymmetry": 0, "Vzz_axis": "along c"}}}, "ground_state": {"method": "r²SCAN", "program": "dft", "energy_above_hull_meV_per_atom": 74, "magnetic_order": "none"}, "notes_on_the_results": {"notes": ["By Löwdin's projections in the DFT code, Os's d orbitals hold 7.15 electrons, and dxy + dx²−y² − (dxz + dyz)/2 − dz² is −0.10, with z along the axis of Vzz. These counts move charge from anions to cations, so they compare only between sites with like neighbours, and to about 0.03 electron. A positive imbalance makes Vzz more positive, but uneven p orbitals, which aren't counted, often outweigh it.", "The remaining notes are on the crystal's structure and ground state.", "In r²SCAN, a gap as narrow as this crystal's is often half the real one, or less."]}, "run_times": {"this_property": ["r²SCAN single point with electric field gradients (4 atoms, 675 k-points): 14 s on 4 vCPUs (Intel Xeon).", "r²SCAN single point (4 atoms, 675 k-points): 7 s on 4 vCPUs (AMD EPYC).", "Together these used 84 vCPU-seconds."]}}